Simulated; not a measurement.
{"film": "amorphous InGaZnO₄", "defect": "an oxygen vacancy", "series": "Oxygen vacancies in amorphous InGaZnO₄, from site to site", "method": "Plane-wave PAW DFT in our DFT code, at the one k-point (¼, ¼, ¼) and at the film's own fixed lattice. r²SCAN found the structures, with the middle of a smooth cutoff at 330 eV in the searches and then at 540 eV. HSE06, DD-PBE0 and HISS are single points at those structures, at 510 eV. DD-PBE0 has 1/ε∞ = 0.276 of exact exchange, by the film's calculated ε∞, and HISS is a double range-separated hybrid. An even number of electrons was relaxed without spin, and then tested for a lower magnetic state in r²SCAN, but in the hybrids only at saddles with a narrow gap. \"HSE06, relaxed\" is no single point, but has each structure converged again in HSE06. At each charge DFT relaxed starting structures about the site, and for a full shell that stayed there a learned potential proposed more. The lowest form at the site was taken, which needn't be the lowest in the cell. Where hops were searched, it then settled, step by step, into any lower minimum that it reaches with its electrons kept, either over less than 0.2 eV or, if that minimum is no hop away, by a way no higher than its lowest hop. Values are for the settled form unless they say otherwise. A vacancy lies at that O site of the perfect film which is left over when all O are matched to those by the least movement, so it can move while trapped electrons stay on some of the same metals. An ionised one often settles at another site, and its main level then includes that move. Annealing, which wasn't done, would let an ionised one find lower sites and the glass close up further about it, and so raise its levels. A formation energy has the Fermi level at the conduction edge, counts O from ½O₂ and H from ½H₂ at rest, and has Kumagai and Oba's correction for a charge's images. A level (q/q′) is the Fermi level at which those charges tie. Levels are counted from the same method's conduction edge in the perfect cell, with its atoms at rest, so a negative one is in the gap and a positive one in the band. That edge is at Γ, from a 2×2×2 mesh. Electrons that spread over more than a quarter of the atoms are the band's, and give no value. Atoms' shares and charges, lengths and harmonic wavenumbers are r²SCAN's. A free energy adds the ideal gas and three modes for each atom that comes or goes, and no other change in the film's vibrations or edges. To see whether the glass itself had relaxed, each full shell's form was undone, with any missing O put back in the best of up to 25 holes. A form one hop away wasn't, and may include such a gain. It's the end of one of the lowest few hops, and others may end lower. In, Ga and Zn count as bonded to O within 2.65, 2.35 and 2.5 Å, and to H within 2.45, 2.2 and 2.25. A bond to O is broken or made if it passes that by 0.15 Å on both sides. Coordinates are in Å from the O, the vacant site, the H or the middle of two H.", "film's_making": "The film is modelled by 8 cubic, periodic and stoichiometric cells of 168 atoms, with no surface and no hydrogen of their own. A learned potential cooled each from a melt, at 10 K/ps from 1,900 to 700 K, at no pressure. r²SCAN relaxed the cells to zero pressure, though a cube keeps a shear stress of about 1 GPa, and aged them: it put a vacancy (neutral, and +2) or a proton at each O, or a hydride beside each metal atom, relaxed, undid that and relaxed again, and kept any form that was over 0.04 eV lower with no O–O or metal–metal bond. A wider search can still find lower ones. A sputtered or ALD film isn't made so, and its structure may differ.", "known_errors": "At 34 sites r²SCAN's search was repeated with twice the effort and another seed. Of their 60 forms, 49 kept their energy within 0.05 eV. Seven came out lower, by up to 0.4 eV (about 30% of r²SCAN's gap), and four higher, by up to 0.75. Forms in five compositions were relaxed again in cells eight times as large, in r²SCAN at the lower cutoff and with no new search. Some bare vacancies then gave their electrons to the band, and fell by 0.4 to 1.5 eV (30% of r²SCAN's gap or more), so the small cell can hold forms that a film wouldn't. They were all three neutral ones whose filled level lay within 0.3 eV of the conduction edge, three of 13 from there to 0.7, and seven of nine at +1 within 0.6, but none of 13 deeper forms. With electrons kept at the defect, 39 levels moved by 0.05 eV (root mean square; 4% of that gap), and 81 formation energies by 0.06, but 20 others, in which more than five atoms move over 0.5 Å, by 0.18 (15%). At the same structures, 16 r²SCAN levels differed in VASP by 0.04 eV, and 40 formation energies by 0.07 (root mean squares; 3 and 5% of the gap). From each method's conduction edge, 29 levels lay on average 0.57 eV higher in r²SCAN than in the RPA with G₀W₀'s edge, and 0.40 higher in HSE06 (19 and 14% of G₀W₀'s gap). DD-PBE0's and HISS's differed from the RPA's by 2 and 5% of it (root mean squares), though their gaps are 17% wider. Where the ionised vacancy barely stays at its site, how far it settles depends on the search. ", "lab_check": "We found no measured thermodynamic level or formation energy of this defect in an amorphous film, so those and their trends with composition are unchecked. In crystalline ZnO, each method makes the vacancy deep, with no stable +1 charge, as is observed. Its filled level's depth there was 32% (1.0 eV) less than its absorption peak's energy in HSE06, which misses our bar of 0.8 eV, and 9 to 11% less in DD-PBE0 and HISS. With no bar set, 53 neutral vacancies' filled levels in amorphous InGaZnO₄ were compared with the mean optical depths of states in two sorts of transistor, which were put down to vacancies only by comparison with DFT. On average HSE06's were 17 and 31% too shallow, DD-PBE0's 36 and 13% too deep, and HISS's within 15%. HSE06's gap of amorphous InGaZnO₄ is 21% under measured ones, and DD-PBE0's and HISS's are 8 to 9% over.", "cell": {"atoms": "In24 Ga24 Zn24 O96", "side_Å": 12.93, "film's_density_g/cm³": 5.84}, "site": "cell 1, site 119 (In2Ga), an O that was chosen at random, apart from its cell's others", "that_O_in_the_perfect_film": {"its_metals_(and_how_many_O_each_has)": "Ga at 1.86 Å (4 O), In at 2.09 Å (5 O), In at 2.14 Å (5 O)", "Bader_charge_e": -1.28, "electron's_potential_energy_over_the_mean_at_O_eV": -0.02, "atoms_within_3.5_Å_xyz": "O 0.00 0.00 0.00; Ga -1.11 1.42 0.48; In 1.96 0.26 0.67; In -0.18 -1.93 0.92; O -0.39 -0.87 2.67; O 1.92 -2.04 0.50; O 0.08 2.83 0.72; O 0.29 1.66 -2.42; O -2.22 1.73 -0.98; In 0.14 -0.35 -3.03; O -1.72 -2.62 -0.17; O 0.46 -2.31 -2.07; O 1.51 1.12 2.59; O -2.25 1.34 1.91; O 2.67 1.71 -0.68"}, "cell's_gap_eV": {"r²SCAN": 1.29, "HSE06": 2.4, "DD-PBE0": 3.35, "HISS": 3.29, "HSE06, relaxed": 2.44}, "calculated_static_permittivity_in_the_correction": 13.1, "charges": [{"charge": "+2", "starting_structures": "26, of which 4 went to another place or bonding", "film's_change": {"furthest_move": "Ga by 1.16 Å", "move_over_0.5_Å": "1 Ga, 2 Zn and 1 O", "bonds_broken": "1 Ga–O and 3 Zn–O", "bonds_made": "1 Ga–O and 1 Zn–O"}, "atoms_within_3.5_Å_xyz": "In 2.06 0.05 1.09; O -0.27 -0.48 2.28; In -0.25 -2.18 1.15; O 1.80 -2.01 0.56; O 0.21 1.56 -2.28; O 2.43 1.39 -0.41; O 0.12 2.85 0.71; Ga -1.66 2.40 0.75; O 0.42 -2.19 -2.03; O -1.70 -2.51 -0.17; O -2.27 1.87 -0.90; In 0.08 -0.35 -3.17; Ga 2.04 1.56 -2.22; O 1.65 1.20 2.79", "formation_energy_eV": {"r²SCAN": 3.66, "HSE06": 3.83, "DD-PBE0": 4.65, "HISS": 4.74, "HSE06, relaxed": 3.87}, "of_which_the_images'_correction_in_r²SCAN_eV": 0.41, "a_lower_form_one_hop_away": {"hop": "the vacancy moves", "barrier_in_r²SCAN_eV": 0.54, "formation_energy_eV": {"r²SCAN": 2.93, "HSE06": 3.08, "DD-PBE0": 3.9, "HISS": 4.03, "HSE06, relaxed": 3.11}}}, {"charge": "+1", "starting_structures": "7, of which 3 gave electrons to the conduction band", "trapped_electrons": {"of_the_highest_filled_level": "In with 4 O has 21% (and gains 0.36 e), In with 5 O has 13% (and gains 0.25 e)", "closest_of_those_metals": "In–In at 3.22 Å, against 3.54 in the perfect film"}, "has_settled_at_another_O_site": {"its_metals_(and_how_many_O_each_has)": "Ga at 1.93 Å (5 O), In at 2.05 Å (5 O), In at 2.10 Å (6 O), Zn at 2.34 Å (5 O)", "Bader_charge_e": -1.32, "electron's_potential_energy_over_the_mean_at_O_eV": 0.18}, "from_the_chosen_site_Å": 2.83, "film's_change": {"furthest_move": "O by 2.38 Å", "move_over_0.5_Å": "4 O, 1 Zn and 1 In", "bonds_broken": "3 In–O, 2 Ga–O and 3 Zn–O", "bonds_made": "2 In–O, 1 Ga–O and 1 Zn–O"}, "trapped_electrons'_Kohn–Sham_level_eV": {"r²SCAN": -0.61, "HSE06": -1.15, "DD-PBE0": -1.99, "HISS": -1.69, "HSE06, relaxed": -1.13}, "formation_energy_eV": {"r²SCAN": 3.41, "HSE06": 3.41, "DD-PBE0": 3.85, "HISS": 4.01, "HSE06, relaxed": 3.43}, "of_which_the_images'_correction_in_r²SCAN_eV": 0.12}, {"charge": "0", "starting_structures": "33, of which 1 went to another place or bonding", "trapped_electrons": {"of_the_highest_filled_level": "In with 3 O has 28% (and gains 0.80 e), In with 4 O has 11% (and gains 0.30 e)", "closest_of_those_metals": "In–In at 2.80 Å, against 3.07 in the perfect film"}, "film's_change": {"furthest_move": "Ga by 1.16 Å", "move_over_0.5_Å": "1 Ga, 3 Zn and 1 O", "bonds_broken": "1 In–O and 1 Zn–O", "bonds_made": "1 Ga–O and 2 Zn–O"}, "atoms_within_3.5_Å_xyz": "In 1.69 0.62 0.46; In 0.18 -1.71 0.84; O -0.46 -0.72 2.58; O 0.30 1.60 -2.27; O -1.47 -2.43 -0.12; O 0.13 2.84 0.76; O -2.23 1.85 -0.87; Ga -1.66 2.40 0.80; In 0.22 -0.38 -3.06; O 0.57 -2.33 -2.14; O 2.11 -2.47 0.33; O 1.54 1.22 2.66; O -1.84 -0.36 -2.87; Ga -3.02 0.33 -1.66", "trapped_electrons'_Kohn–Sham_level_eV": {"r²SCAN": -0.73, "HSE06": -1.35, "DD-PBE0": -2.2, "HISS": -1.88, "HSE06, relaxed": -1.39}, "formation_energy_eV": {"r²SCAN": 3.35, "HSE06": 3.15, "DD-PBE0": 3.22, "HISS": 3.66, "HSE06, relaxed": 3.15}}], "level_(+2/0)_from_the_conduction_edge_eV": {"r²SCAN": -0.15, "HSE06": -0.34, "DD-PBE0": -0.72, "HISS": -0.54, "HSE06, relaxed": -0.36}, "that_level_with_the_lower_forms_one_hop_away_eV": {"r²SCAN": 0.21, "HSE06": 0.04, "DD-PBE0": -0.34, "HISS": -0.19, "HSE06, relaxed": 0.02}, "stable_charge_at_the_conduction_edge,_before_any_hop": {"r²SCAN": "0", "HSE06": "0", "DD-PBE0": "0", "HISS": "0", "HSE06, relaxed": "0"}, "those_methods_agree_on_it": true, "repeats": [{"method": "Exact exchange with RPA correlation in our DFT code, on r²SCAN's orbitals, with a screening cutoff of 200 eV and at the same k-point and structures. The program warns of so coarse a mesh, but in one InGaZnO₄ cell a 2×2×2 one moved a level and two barriers by under 0.01 eV (about 1% of a barrier). The gap and the edge are G₀W₀'s, on r²SCAN, with a 2×2×2 mesh and a screening cutoff of 100 eV, and the images' correction is r²SCAN's.", "cell's_gap_eV": 2.89, "level_(+2/0)_from_the_conduction_edge_eV": -0.74}], "notes": ["In r²SCAN, HSE06 and relaxed HSE06, the other charge is the stable one after that hop."], "note_on_the_runs": "A run of rough relaxations has up to four, with the time of all and the steps of the longest.", "run_times": ["rough r²SCAN relaxations of a search, in our DFT code, 21 runs (167 to 168 atoms): 51 to 606 s each on 4 vCPUs (AMD EPYC, Intel Xeon).", "relaxations with a learned potential, and not DFT, 2 runs (167 atoms): 6 to 8 s each on one shared H100.", "rough r²SCAN relaxations of a search, in our DFT code, 17 runs (167 to 168 atoms): 56 to 640 s each on 8 vCPUs (AMD EPYC, Intel Xeon).", "r²SCAN relaxation and single point, in our DFT code, 6 runs (167 to 168 atoms): 213 to 352 s each on 8 vCPUs (AMD EPYC).", "single points in HSE06, DD-PBE0, HISS, with the search for lower states, in our DFT code, 3 runs (167 to 168 atoms): 38 to 60 s each on one H200.", "HSE06 relaxation and single point, in our DFT code, 3 runs (167 to 168 atoms): 20 to 22 s each on one H200.", "single points in HSE06, DD-PBE0, HISS, with the search for lower states, in our DFT code (167 atoms): 174 s on one H100.", "HSE06 relaxation and single point, in our DFT code (167 atoms): 62 s on one H100.", "the molecule O₂ in each method, in our DFT code (2 atoms): 231 s on 8 vCPUs (AMD EPYC).", "r²SCAN force constants by finite differences, in our DFT code (168 atoms): 210 s on 8 vCPUs (AMD EPYC).", "single point with r²SCAN, then GW, in our DFT code (168 atoms): 36 s on one H200.", "single point with r²SCAN, then the RPA, in our DFT code, 2 runs (167 atoms): 88 to 89 s each on one H200.", "single points in r²SCAN, HSE06, DD-PBE0, HISS, with the search for lower states, in our DFT code (168 atoms): 117 s on one H200.", "single points in HSE06, with the search for lower states, in our DFT code (168 atoms): 53 s on one H200."]}